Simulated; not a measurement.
{"formula": "K2ZrSi3O9", "space_group": "P6_3/m", "property": "point defect", "of": {"defect": "Al on Zr's site"}, "method": {"name": "HSE06 supercell at one k-point, with the atoms held where r²SCAN left them after a search in PBEsol, and corrected for its size", "program": "VASP 6.6.1, with our DFT code for the band gap and the permittivities, and pydefect 0.10.1 for the correction", "known_error": "Only two deep acceptors' levels were checked, which were 0.06 and 0.13 eV deeper than measured; it binds localised holes less deeply than our study in r²SCAN, by up to 2 eV in the widest gaps."}, "notes": ["Charges from +3 to −1 were calculated, in a supercell of 90 atoms whose images lie 10.2 Å apart. There, at one mean-value k-point, away from Γ, VASP relaxed 18 defect structures with PBEsol, and then, with r²SCAN, the best at each charge that the defect held. A relaxation stops, often at its first step in the second functional, once it is predicted to gain under 4 meV more in the first or 8 meV in the second, and that gain is counted. One that runs out of steps may have up to 50 meV left. The size correction (after Kumagai and Oba) uses a static permittivity of 8.8 to 9.4 by axis.", "Only the nearest neighbours are listed, so longer bonds may be left out.", "The remaining notes are on the crystal's structure and ground state.", "The gap in r²SCAN is typically 20 to 30% too narrow, by our tests."], "caution": "Some of these results are doubtful; see the notes after them.", "values": {"host_band_gap_eV": 6.68, "stable_charges": [0, -1], "further_charges_may_be_stable": true, "transition_levels": [{"charges": "0/-1", "above_valence_band_eV": 1.29, "below_conduction_band_eV": 5.39}]}, "structure": {"cell": {"a": 6.927, "c": 10.242}, "sites": [["K", "4f", "1/3", "2/3", 0.0547], ["Zr", "2b", 0, 0, 0], ["Si", "6h", 0.3859, 0.1241, 0.25], ["O", "6h", 0.4841, 0.3949, 0.25], ["O", "12i", 0.0161, 0.7611, 0.6167]], "relaxed_in": "r²SCAN", "starting_structure": "a measured one from the Crystallography Open Database"}, "ground_state": {"method": "r²SCAN", "program": "our DFT code", "energy_above_hull_meV_per_atom": 0, "magnetic_order": "none"}, "notes_on_the_results": {"notes": ["VASP then ran HSE06 on two of the defect's structures and on the perfect cell, with the atoms held. Those are the states that were stable in r²SCAN or might become so, and the hybrid hasn't tested any other charge. The valence-band top is the perfect cell's highest level, moved by r²SCAN's step from its k-point to the true top, and the gap of 6.7 eV is HSE06's by our DFT code.", "As the Fermi level rises through the gap, the defect's charge goes from 0 to −1. (0/−1) lies 1.29 eV above the valence-band top and 5.39 eV below the conduction-band bottom. No positive state was found to be stable in the gap (but no starting structure put a second hole into the first one's distortion).", "Counting from the valence-band top, the study from r²SCAN's energies, in the same gap, has (0/−1) at 2.16 eV. That study's energy at a charge of 0 isn't plain r²SCAN's, whose self-interaction tends to spread a carrier. The trapped hole's energy is taken from its orbital, as calculated in the same structure without that carrier.", "At a charge of −1, it has 6 O at 1.94 Å, where Zr had 6 O at 2.09 Å. At a charge of 0, with one unpaired electron and 90% of the atoms' spin on two O, it has 6 O at 1.86 to 1.98 Å, where Zr had 6 O at 2.09 Å.", "With self-interaction taken out, the study in r²SCAN traps a hole 2.16 eV from the valence-band top, at a charge of 0. Methods can differ by half an eV or more on such a carrier, even on one structure.", "At a charge of +1 at least one starting structure didn't settle, or rearranged the whole cell, and is left out. At a charge of +1, r²SCAN's own state would be stable. It is left out, since this method can't put a further hole's energy on the same footing as the trapped first one's, so the defect may well turn positive.", "HSE06 often makes so wide a gap too narrow, by a few tenths of an eV or, in the widest, by over 2 eV, so levels may lie further from one edge or both than is given, and one just inside the true gap may be missed."]}, "run_times": {"this_property": ["Our DFT code, r²SCAN single point (30 atoms, 48 k-points): 14 s on 4 vCPUs (Intel Xeon 6975P-C).", "Our DFT code, HSE06 single point with band energies (30 atoms, 18 k-points, bands at 1 k-point): 97 s on 16 vCPUs (Intel Xeon).", "Our DFT code, r²SCAN single point with band energies (30 atoms, 75 k-points, bands at 4 k-points): 9 s on 16 vCPUs (Intel Xeon).", "Our DFT code, r²SCAN DFPT Γ-point phonons, permittivity and Born charges with their ground state (30 atoms, 48 k-points, further k-points of its own for the field's response): 2.6 min on 16 vCPUs (Intel Xeon).", "pydefect, finite-size charge corrections, 26 runs: 2 to 3 s each on 4 vCPUs, summing to 58 s.", "Its runs, timed or not, include those on the perfect crystal, and the semilocal search for the defect's structures."]}}